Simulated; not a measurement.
{"series": "Reduction of M(III) with 1 × L-tartrate, at a net charge of +1, to M(II), with no proton", "what_changes": "the element M", "about": "These values are gathered from the members' own records, and the series may have further members that aren't given here. A pair of members is compared in the methods that have both. The methods disagree on it if two put it in opposite orders, each by more than any stated margin, and it's otherwise too close to tell if one is within that margin. Signs are counted likewise. A percentage is null where the mean size is within the margin. Agreement between methods doesn't show that they're right.", "quantities": [{"quantity": "standard potential against the hydrogen electrode, in V, with 12 outer waters", "methods_and_checks": ["Single points in def2-TZVPD and SMD water, with any CCSD(T) in a local approximation (DLPNO) and near its basis limit, on B3LYP-D4's structures and vibrations of the lowest forms that a learned potential proposed, at 25 °C. Any CCSD(T) has ωB97M-V's outer waters. All methods share their arrangements, which scatter by about 6 kJ/mol a solute, so small differences between members may be chance. Against 76 potentials that were measured, or follow from measured constants, ωB97M-V's values with 12 outer waters were 0.20 V off on average (34% of their mean size), with a mean error of +0.12. The other methods' average misses were: PBE0-D3(BJ) 0.19, r²SCAN-D4 0.31, CCSD(T) 0.08 (on 12). Between like-charged cases that differ only in the ion or the ligand, the 104 changes were off by 35% of their measured mean size, and 96% of the 83 of 0.2 V or more had the right sign. Within one oxidation state, the 46 changes were off by 14% of their measured mean size, and 100% of the 35 of 0.2 V or more had the right sign. The check of ωB97M-V, whose marks were 0.3 V, 50% and 85%, was passed."], "members": [{"member": "Fe", "note": "[Fe(C₄H₄O₆)(H₂O)₄]⁺ + e⁻ ⇌ [Fe(C₄H₄O₆)(H₂O)₃] + H₂O.", "ωB97M-V": 0.92, "PBE0-D3(BJ)": 0.85, "r²SCAN-D4": 0.21}, {"member": "Co", "note": "[Co(C₄H₄O₆)(H₂O)₄]⁺ + e⁻ ⇌ [Co(C₄H₄O₆)(H₂O)₃] + H₂O.", "ωB97M-V": 1.51, "PBE0-D3(BJ)": 1.74, "r²SCAN-D4": 0.73}, {"member": "Ru", "note": "[Ru(C₄H₄O₆)(H₂O)₄]⁺ + e⁻ ⇌ [Ru(C₄H₄O₆)(H₂O)₃] + H₂O. Its record lists a doubt.", "ωB97M-V": -0.01, "PBE0-D3(BJ)": -0.22, "r²SCAN-D4": -0.53}], "agreement": {"margin": 0.05, "all methods": {"on_each_member's_sign": {"agree": 2, "disagree": 0, "too_close_to_tell": 1}, "on_each_pair's_order": {"agree": 3, "disagree": 0}}, "PBE0-D3(BJ) against ωB97M-V": {"on_each_member's_sign": {"agree": 2, "disagree": 0, "too_close_to_tell": 1}, "on_each_pair's_order": {"agree": 3, "disagree": 0}, "mean_difference": -0.0167, "mean_absolute_difference_as_percent_of_the_mean_size": 20.9, "mean_absolute_difference_in_changes_between_members_as_percent_of_their_mean_size": 28.9}, "r²SCAN-D4 against ωB97M-V": {"on_each_member's_sign": {"agree": 2, "disagree": 0, "too_close_to_tell": 1}, "on_each_pair's_order": {"agree": 3, "disagree": 0}, "mean_difference": -0.67, "mean_absolute_difference_as_percent_of_the_mean_size": 82.4, "mean_absolute_difference_in_changes_between_members_as_percent_of_their_mean_size": 17.1}}}, {"quantity": "standard potential against the hydrogen electrode, in V, with no outer waters", "methods_and_checks": ["Single points in def2-TZVPD and SMD water, with any CCSD(T) in a local approximation (DLPNO) and near its basis limit, on B3LYP-D4's structures and vibrations of the lowest forms that a learned potential proposed, at 25 °C. Each species' form was chosen by ωB97M-V, allowing for outer waters, and so needn't be its lowest without them, or in another method. Against 76 potentials that were measured, or follow from measured constants, ωB97M-V's values with no outer waters were 0.47 V off on average (83% of their mean size), with a mean error of +0.43. The other methods' average misses were: PBE0-D3(BJ) 0.36, r²SCAN-D4 0.27, LC-ωPBE-D3(BJ) 0.44, CCSD(T) 0.29 (on 12). Between like-charged cases that differ only in the ion or the ligand, the 104 changes were off by 29% of their measured mean size, and 99% of the 83 of 0.2 V or more had the right sign. Within one oxidation state, the 46 changes were off by 18% of their measured mean size, and 100% of the 35 of 0.2 V or more had the right sign. The check of ωB97M-V, whose marks were 0.3 V, 50% and 85%, was missed."], "members": [{"member": "Fe", "note": "[Fe(C₄H₄O₆)(H₂O)₄]⁺ + e⁻ ⇌ [Fe(C₄H₄O₆)(H₂O)₃] + H₂O.", "ωB97M-V": 1.19, "PBE0-D3(BJ)": 0.82, "r²SCAN-D4": 0.26, "LC-ωPBE-D3(BJ)": 1.17}, {"member": "Co", "note": "[Co(C₄H₄O₆)(H₂O)₄]⁺ + e⁻ ⇌ [Co(C₄H₄O₆)(H₂O)₃] + H₂O.", "ωB97M-V": 1.9, "PBE0-D3(BJ)": 1.87, "r²SCAN-D4": 0.95, "LC-ωPBE-D3(BJ)": 1.75}, {"member": "Ru", "note": "[Ru(C₄H₄O₆)(H₂O)₄]⁺ + e⁻ ⇌ [Ru(C₄H₄O₆)(H₂O)₃] + H₂O. Its record lists a doubt.", "ωB97M-V": 0.4, "PBE0-D3(BJ)": 0.01, "r²SCAN-D4": -0.27, "LC-ωPBE-D3(BJ)": 0.1}], "agreement": {"margin": 0.05, "all methods": {"on_each_member's_sign": {"agree": 2, "disagree": 1}, "on_each_pair's_order": {"agree": 3, "disagree": 0}}, "PBE0-D3(BJ) against ωB97M-V": {"on_each_member's_sign": {"agree": 2, "disagree": 0, "too_close_to_tell": 1}, "on_each_pair's_order": {"agree": 3, "disagree": 0}, "mean_difference": -0.263, "mean_absolute_difference_as_percent_of_the_mean_size": 22.6, "mean_absolute_difference_in_changes_between_members_as_percent_of_their_mean_size": 24.0}, "r²SCAN-D4 against ωB97M-V": {"on_each_member's_sign": {"agree": 2, "disagree": 1}, "on_each_pair's_order": {"agree": 3, "disagree": 0}, "mean_difference": -0.85, "mean_absolute_difference_as_percent_of_the_mean_size": 73.1, "mean_absolute_difference_in_changes_between_members_as_percent_of_their_mean_size": 18.7}, "LC-ωPBE-D3(BJ) against ωB97M-V": {"on_each_member's_sign": {"agree": 3, "disagree": 0}, "on_each_pair's_order": {"agree": 3, "disagree": 0}, "mean_difference": -0.157, "mean_absolute_difference_as_percent_of_the_mean_size": 13.5, "mean_absolute_difference_in_changes_between_members_as_percent_of_their_mean_size": 18.7}}}]}